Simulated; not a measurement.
{"formula": "Sc2(CN2)3", "space_group": "R-3c", "property": "relaxed structure and formation energy", "method": {"name": "r²SCAN", "program": "dft", "known_error": "On compounds other than oxides and halides in our tests, it missed measured formation enthalpies by 0.06 eV per atom and volumes by 1.6% on average. Its competing phases and elements may have used any of our builds. Put on one zero, their energies agreed within 0.13 meV per atom in nine of ten, but about one magnetic run in fifty ended in another state."}, "notes": ["A learned potential took the relaxation's first steps, and DFT finished it. No distortion of lower symmetry was looked for, except any that an order of spins or orbitals brings, so the crystal may be unstable against one.", "The hull is built from a list of measured and predicted phases of these elements, in the same method. Most of those were relaxed by a learned potential and then loosely by DFT, which in a few left the potential's cell as it was.", "In our tests the cohesive energies of 22 transition metals missed by 0.4 eV per atom on average, and a compound carries its elements' errors in proportion.", "The formation energy is relative to hcp Sc (ferromagnetic in r²SCAN, unlike the real metal; the moments lower that metal by about 40 meV per Sc atom), graphite and N₂ molecules.", "Our list of phases has no other structure of this formula, so none was compared.", "The relaxed crystal is itself among the listed phases, one from the Materials Project.", "The gap in r²SCAN is typically 20 to 30% too narrow, by our tests."], "structure": {"cell": {"a": 5.958, "c": 28.96}, "sites": [["Sc", "12c", 0, 0, 0.1649], ["C", "18e", 0.3026, 0, 0.25], ["N", "36f", 0.0011, 0.4021, 0.957]], "relaxed_in": "r²SCAN", "before_relaxation": {"source": "a calculated one from the Materials Project", "space_group": "R-3c", "cell": {"a": 6.025, "c": 29.102}, "sites": [["Sc", "12c", 0, 0, 0.1648], ["C", "18e", 0.301, 0, 0.25], ["N", "36f", 0.0011, 0.405, 0.957]]}}, "values": {"formation_energy_eV_per_atom": -0.865, "energy_above_hull_meV_per_atom": 0, "cohesive_energy_eV_per_atom": 6.29, "band_gap_eV": 3.68, "gap_is_direct": false, "least_direct_gap_eV": 3.73, "density_g_per_cm3": 2.35, "volume_Å3_per_atom": 13.49, "magnetic_order": "none", "dimensions_of_bonding": 3, "is_polar": false, "nearest_neighbours_Å": {"C–N": 1.22, "Sc–N": 2.18}, "neighbours": {"Sc": "6 N (3 at 2.18 and 3 at 2.23 Å) [ScN₆ octahedron, angles 77 to 103°]", "C": "2 N at 1.22 Å (178° apart)", "N": "1 C at 1.22 Å and 2 Sc at 2.18 and 2.23 Å"}, "shortest_distances_of_other_pairs_Å": {"Sc–Sc": 3.44}, "lowest_mixture_of_other_formulas": [{"formula": "N2", "space_group": "Pa-3", "share_of_atoms": 0.364, "formation_energy_eV_per_atom": -0.016, "structure_is_from": "the Materials Project"}, {"formula": "ScN", "space_group": "Fm-3m", "share_of_atoms": 0.364, "formation_energy_eV_per_atom": -2.18, "structure_is_from": "the Materials Project"}, {"formula": "C", "share_of_atoms": 0.273}], "energy_above_that_mixture_meV_per_atom": -66}, "notes_on_the_results": {"notes": ["Through its 6 N, Sc shares edges with 3 Sc. That count leaves out C.", "No moments survive from a start with parallel spins.", "The band gap is indirect, from a point near k = (0.1, 0.43, 0.92) to a point near k = (0.24, 0, 0.67). The least direct gap lies at a point near k = (0.1, 0.25, 0.87). Here k is in the reciprocal axes of the conventional cell."]}, "run_times": {"relaxation_and_ground_state": ["The learned potential PET-MAD, first guess at the structure, which DFT may not use (22 atoms): 12 s on 4 vCPUs (AMD EPYC).", "r²SCAN single point, 2 runs (22 atoms): 12 s (32 k-points, spin-polarised) and 12 s (196 k-points) on 4 vCPUs (Intel Xeon 6975P-C).", "r²SCAN relaxation (22 atoms, 32 k-points, 6 steps): 8 s on 4 vCPUs (Intel Xeon 6975P-C).", "r²SCAN single point with band energies, 3 runs (22 atoms, 32 k-points): from 9 s (bands at 26 k-points) to 24 s (bands at 41 k-points) on 4 vCPUs (Intel Xeon), summing to 43 s.", "Together these used 5.8 vCPU-minutes."]}}